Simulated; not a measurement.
{"formula": "InTiSbO6", "space_group": "P-31c", "property": "refractive index and optical absorption", "method": {"name": "r²SCAN by independent particles, moved to HSE06's gap, without excitons, local fields, phonons or spin–orbit coupling", "program": "dft", "known_error": "In our tests on 54 crystals with direct gaps over 1.2 eV, it missed the refractive index measured below the gap by 3% on average, while Abbe numbers were about a quarter too high, and absorption near the edge was often only half the measured."}, "notes": ["If p, d or f levels of Sb form a band edge, spin–orbit coupling mixes them, which can brighten a weak or forbidden transition, though not one that parity forbids, and can shrink the spread between polarisations.", "The onsets share the error of HSE06's gap. In our tests on 35 oxides of early transition metals to which it gave over 4 eV, HSE06's gap was always wider than the measured one, mostly an edge of absorption, by 1.0 eV on average.", "The remaining notes are on the crystal's structure and ground state.", "In a wide-gap oxide of Ti, V, Nb, Ta, Mo or W, the gap in r²SCAN is typically 0 to 15% below the measured edge of absorption, by our tests."], "structure": {"cell": {"a": 5.147, "c": 9.165}, "sites": [["In", "2b", 0, 0, 0], ["Ti", "2c", "1/3", "2/3", 0.25], ["Sb", "2d", "2/3", "1/3", 0.25], ["O", "12i", 0.0027, 0.3555, 0.1345]], "relaxed_in": "r²SCAN", "starting_structure": "a calculated one from the Alexandria database"}, "values": {"refractive_index_at_long_wavelengths": 2.09, "electronic_permittivity": 4.35, "refractive_index_at_589_nm": 2.14, "refractive_index_at_589_nm_by_polarisation": {"across c": 2.19, "along c": 2.05}, "birefringence_at_long_wavelengths": 0.123, "birefringence_at_589_nm": 0.132, "abbe_number": 25, "onset_of_direct_absorption_at_1_per_μm_eV": 4.5, "onset_above_band_gap_eV": 0.22, "onset_of_direct_absorption_at_10_per_μm_eV": 4.67, "direct_absorption_at_589_nm_per_μm": 0, "efficiency_of_an_ideal_solar_cell_0.5_μm_thick_by_direct_absorption_percent": 0.0}, "ground_state": {"method": "r²SCAN", "program": "dft", "energy_above_hull_meV_per_atom": 48, "magnetic_order": "none"}, "notes_on_the_results": {"notes": ["Every transition is moved up by 1.09 eV, which makes the least direct gap 4.35 eV, as in HSE06. The band gap in HSE06 is 4.28 eV, and without phonons nothing is absorbed between the two.", "The transition across r²SCAN's least direct gap, at Γ, is weak: its Kane energy 2|p|²/m is 0.49 eV, as a mean over polarisations (0.02 across c and 1.4 along c). That is summed over the 3 transitions within about 0.03 eV of the lowest. The first transition at that point whose mean Kane energy is 1 eV or more lies 0.55 eV higher.", "Some polarisation reaches 1 per μm at 4.41 eV, and at 4.51 eV all of them do, a spread of 0.10 eV. By axis, it is first reached at 4.51 eV across c and 4.41 eV along c.", "Up to 11 eV, the mean ε₂, smoothed by 0.1 eV, has peaks of 5.0 at 5.5 eV and 5.8 at 8.5 eV."]}, "run_times": {"this_property": ["HSE06 single point with band energies (18 atoms, 32 k-points, bands at 3 k-points): 22 s on 16 vCPUs (AMD EPYC).", "r²SCAN single point with independent-particle optics, 2 runs (18 atoms, 75 k-points): 15 s (1 k-point for the optics, 37 empty bands) and 3.4 min (59 empty bands, k·p interpolation between the k-points) on 4 vCPUs (AMD EPYC).", "Together these used 20 vCPU-minutes."]}}